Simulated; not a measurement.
{"material": "amorphous Mo₄₀Al₂₃Y₂₀Zr₁₇", "nominal_atomic_percent": {"Al": 23.0, "Mo": 40.0, "Y": 20.0, "Zr": 17.0}, "how_its_cells_were_made": "The learned potential PET-MAD-S 1.6 cooled 6 melts of about 100 atoms (starting temperature 2300 to 2700 K) at 26 to 30 K/ps, with its pressure corrected to DFT's, to 45% of their starting temperature, and then to 300 K in a few ps. VASP, in r²SCAN at one k-point, without spin, then relaxed each glass's atoms and volume at 0 K. So fast a quench leaves more disorder than a real glass has, and the composition may really crystallise or unmix.", "cell": "Number 5 of 6. One cell's values scatter about the glass's.", "atoms_in_the_cell": {"Al": 22, "Mo": 39, "Y": 20, "Zr": 17}, "structure": {"method": "A learned potential's quench, relaxed in r²SCAN by VASP.", "cubic_cell_side_angstrom": 12.584, "positions_angstrom": {"Al": [[5.65, 2.14, 2.21], [2.4, 9.3, 3.94], [7.88, 6.11, 8.74], [9.44, 7.89, 10.3], [5.62, 10.58, 5.76], [3.77, 5.08, 6.01], [6.33, 10.95, 11.06], [7.97, 11.12, 2.6], [8.7, 3.42, 0.41], [3.16, 1.61, 3.41], [2.22, 10.39, 7.53], [7.53, 10.87, 7.49], [11.48, 3.58, 12.52], [10.26, 10.35, 3.96], [3.74, 5.75, 11.99], [5.0, 8.55, 11.64], [10.97, 6.29, 8.18], [10.8, 0.9, 0.84], [11.27, 0.66, 8.82], [10.26, 1.82, 5.76], [11.4, 6.04, 3.95], [1.65, 2.15, 9.18]], "Mo": [[6.53, 1.81, 12.14], [0.19, 9.68, 11.66], [8.22, 6.01, 0.35], [0.81, 11.77, 0.39], [12.45, 2.52, 7.18], [8.24, 1.27, 1.96], [7.38, 4.69, 2.39], [2.41, 1.23, 11.6], [10.65, 8.34, 5.78], [2.04, 11.67, 2.79], [3.37, 6.87, 3.69], [11.78, 3.56, 9.46], [10.72, 7.89, 0.05], [12.48, 1.5, 11.24], [3.65, 0.17, 1.23], [3.74, 0.6, 8.39], [6.09, 12.19, 0.94], [3.57, 3.04, 0.55], [9.1, 8.49, 7.69], [8.1, 12.2, 5.06], [12.22, 11.86, 2.89], [3.58, 10.89, 12.06], [5.86, 0.08, 3.89], [8.37, 12.32, 12.49], [5.72, 0.6, 6.57], [5.9, 4.2, 0.38], [10.63, 5.75, 1.2], [4.73, 2.55, 5.12], [6.87, 8.63, 9.57], [7.3, 3.9, 10.5], [11.39, 4.47, 6.21], [11.4, 11.82, 11.32], [8.47, 0.78, 7.52], [2.96, 2.34, 6.83], [10.06, 0.39, 3.46], [0.96, 0.08, 7.29], [6.43, 6.32, 11.17], [4.59, 0.29, 10.99], [6.62, 8.14, 7.14]], "Y": [[10.5, 3.38, 3.06], [2.52, 8.67, 0.85], [0.01, 6.65, 11.08], [12.0, 9.37, 8.66], [1.5, 5.06, 8.2], [1.29, 5.58, 1.71], [0.72, 7.28, 5.93], [12.33, 8.61, 2.59], [7.58, 2.63, 4.65], [4.76, 6.32, 8.91], [8.92, 5.83, 5.75], [0.91, 2.06, 1.63], [2.52, 8.56, 9.93], [6.16, 3.64, 7.47], [8.95, 7.66, 2.78], [5.09, 9.86, 2.77], [9.15, 10.92, 9.9], [7.77, 9.08, 0.09], [3.8, 8.25, 6.29], [1.31, 4.09, 4.72]], "Zr": [[4.22, 4.44, 3.07], [10.43, 10.62, 1.01], [9.44, 3.44, 8.13], [4.86, 10.67, 8.66], [8.02, 9.23, 5.11], [5.97, 6.45, 4.71], [4.44, 3.21, 10.31], [10.33, 11.49, 6.61], [0.4, 0.99, 4.86], [1.51, 3.98, 11.36], [1.59, 11.76, 9.97], [6.81, 0.88, 9.42], [9.78, 5.09, 10.83], [5.58, 6.79, 1.62], [9.58, 1.81, 10.81], [3.25, 12.09, 5.44], [0.31, 10.47, 5.42]]}}, "density": {"method": "The volume that VASP's r²SCAN gave after the learned potential's quench.", "known_error": "Against 31 measured amorphous metals it was 3% high on average, and its root-mean-square error in a change was 9%.", "g_per_cm3": 6.39}, "resistivity": {"method": "Calculated by the Kubo–Greenwood formula, in r²SCAN without spin, by our plane-wave PAW DFT code, at 500 eV on a shifted 3×3×3 mesh. The formula's delta function is broadened to a half-width of 0.1 eV at 1/e of its height. The conductivity is averaged over the axes. The structure is VASP's relaxed one, with no thermal motion, so the temperature enters only by the Fermi function. Spin–orbit coupling, localisation beyond the cell, and a real sample's impurities, voids and surfaces are left out.", "known_error": "It narrowly missed our bar on 93 measured amorphous metals with under 40% of Mn, Fe and Co. It was about 10% low on average, and the root-mean-square error of the logarithm was 26% (32% among films), against 53% for one constant. By a split made afterwards, the 71 that are based on transition metals give 21% against 28%, with 83% of clearly different pairs in the right order, where our bar is 85%. All ten that measure over 300 µΩ cm came out at 0.4 to 0.7 of that. Only one of the 93 held nitrogen, and none was a boride or phosphide of an early transition metal.", "at_300_k_microohm_cm": 170.0, "at_other_broadenings_microohm_cm": {"0.05 eV": 177.0, "0.2 eV": 166.0, "0.4 eV": 167.0}, "notes_on_the_results": {"cautions": ["Among the checked alloys that were calculated at 100 to 200 µΩ cm, one constant did as well as this method (22%), so a small difference from another such alloy may not be real."]}}, "density_of_states": {"method": "Our sums over the same levels, in r²SCAN without spin, by our plane-wave PAW DFT code, each broadened by exp(−x²/s²) with s = 0.15 eV, and counting both spins.", "known_error": "It wasn't checked against measurements. A measured Sommerfeld coefficient is larger than the bare one, by the electrons' coupling to vibrations and spins.", "at_the_fermi_level_per_ev_and_atom": 0.83}, "run_times": ["r²SCAN ground state and Kubo–Greenwood sums in our DFT code (98 atoms): 236 s on 16 vCPUs (AMD EPYC)."]}